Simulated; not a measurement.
{"formula": "CsCmSiS4", "space_group": "Pnma", "property": "relaxed structure and formation energy", "method": {"name": "r²SCAN+rVV10", "program": "dft", "known_error": "On compounds of Pa to Cm in our tests, with or without rVV10, it missed over 50 measured formation enthalpies by 0.07 to 0.08 eV per atom and 147 volumes by 2.2% on average."}, "notes": ["DFT took every step of the relaxation. No distortion of lower symmetry was looked for, except any that an order of spins or orbitals brings, so the crystal may be unstable against one.", "The values with spin–orbit coupling rest on a further run, with no atom moved and the spins started along c. All the others leave it out. With Pa to Cm we haven't tested the coupling's effect on the formation energy against measurement, and it can differ much between functionals and between programs.", "The hull is built from a list of measured and predicted phases of these elements, in the same method. Most of those were relaxed by a learned potential and then loosely by DFT, which in a few left the potential's cell as it was.", "In our tests the cohesive energies of Th to Cm missed by up to 1 eV per atom.", "The density takes Cm's mass number as 247.", "A label such as S1 counts that element's sites, in the structure's order.", "Nearly all the compounds of Cm from which the hull is built are copies of like elements' compounds, so a missing competing phase is likelier than usual.", "Curium has no stable isotope, so this crystal is radioactive.", "The gap in r²SCAN+rVV10 is typically 20 to 30% too narrow, by our tests.", "With spin–orbit coupling a gap in r²SCAN+rVV10 is usually too narrow, so it needn't be nearer the real one than the gap without.", "r²SCAN+rVV10 can choose the wrong magnetic order, or give one to a crystal that really has none."], "values": {"formation_energy_eV_per_atom": -1.635, "energy_above_hull_meV_per_atom": 6, "cohesive_energy_eV_per_atom": 4.78, "band_gap_eV": 2.99, "gap_is_direct": false, "least_direct_gap_eV": 3.01, "density_g_per_cm3": 4.75, "volume_Å3_per_atom": 26.78, "magnetic_order": "antiferromagnetic", "kind_of_order_is_decided_in_this_method": true, "net_moment_μB_per_formula_unit": 0.0, "formation_energy_with_spin_orbit_eV_per_atom": -1.624, "band_gap_with_spin_orbit_eV": 2.81, "dimensions_of_bonding": 3, "is_polar": false, "nearest_neighbours_Å": {"Si–S": 2.1, "Cm–S": 2.8, "Cs–S": 3.41}, "neighbours": {"Cs": "9 S (8 at 3.41 to 3.70 and 1 at 4.19 Å) and 1 Si at 3.95 Å [2 more S at 4.60 Å]", "Cm": "8 S (6 at 2.80 to 2.88 and 2 at 3.51 Å) and 2 Si at 3.35 and 3.40 Å [1 more S at 3.84 Å]", "Si": "4 S (1 at 2.10, 1 at 2.12 and 2 at 2.13 Å) [SiS₄ tetrahedron, angles 103 to 113°]", "S1": "1 Si at 2.12 Å, 3 Cm (1 at 2.80 and 2 at 3.51 Å) and 1 Cs at 3.41 Å", "S2": "1 Si at 2.10 Å, 1 Cm at 2.82 Å and 4 Cs (2 at 3.52, 1 at 3.59 and 1 at 4.19 Å)", "S3": "1 Si at 2.13 Å, 2 Cm at 2.87 and 2.88 Å and 2 Cs at 3.63 and 3.70 Å"}, "lowest_mixture_of_other_formulas": [{"formula": "Cs2Si2S5", "space_group": "C2/c", "share_of_atoms": 0.643, "formation_energy_eV_per_atom": -1.208, "structure_is_by_analogy": true}, {"formula": "Cm2S3", "space_group": "Pnma", "share_of_atoms": 0.357, "formation_energy_eV_per_atom": -2.291, "structure_is_by_analogy": true}], "energy_above_that_mixture_meV_per_atom": -41}, "structure": {"cell": {"a": 17.667, "b": 6.665, "c": 6.368}, "sites": [["Cs", "4c", 0.2179, 0.25, 0.0048], ["Cm", "4c", 0.4777, 0.25, 0.2062], ["Si", "4c", 0.415, 0.25, 0.7104], ["S", "4c", 0.0305, 0.25, 0.8785], ["S", "4c", 0.3435, 0.25, 0.4476], ["S", "8d", 0.1026, 0.4995, 0.4126]], "relaxed_in": "r²SCAN+rVV10", "before_relaxation": {"source": "a guess, made by putting other elements into another crystal's structure, with its cell estimated from like compounds, by learned potentials and a fit to DFT's volumes", "space_group": "Pnma", "cell": {"a": 18.025, "b": 6.704, "c": 6.531}, "sites": [["Cs", "4c", 0.2217, 0.25, 0.0309], ["Cm", "4c", 0.4782, 0.25, 0.2146], ["Si", "4c", 0.4189, 0.25, 0.7185], ["S", "4c", 0.0313, 0.25, 0.8759], ["S", "4c", 0.348, 0.25, 0.463], ["S", "8d", 0.0986, 0.5024, 0.4167]]}}, "notes_on_the_results": {"notes": ["Through its 8 S, Cm shares edges with 4 Cm and 4 Si, and corners with 2 Cm. Through its 4 S, Si shares edges with 4 Cm. That count leaves out Cs.", "The formation energy is relative to bcc Cs, antiferromagnetic distorted double hcp Cm, diamond Si and orthorhombic S₈.", "The crystal lies 6 meV per atom above another structure of this formula, one built by analogy with a form of CsGdSiS₄, in space group P2_12_12_1. That structure has a formation energy of −1.642 eV per atom and 27.0 Å³ per atom, and is listed with 28 atoms in its primitive cell. On its own mesh of k-points, that structure's gap is 3.1 eV in r²SCAN+rVV10 (a full calculation may find another magnetic order, and a gap that differs by about 1 eV).", "The relaxed crystal is itself among the listed phases, one built by analogy with a form of CsCeSiS₄.", "The band gap is indirect, from a point near k = (0, 0, 0.25) to the zone-boundary point k = (0, 0, 0.5). At their nearest, the two edges' k-points lie 0.24 Å⁻¹ apart. The least direct gap lies at a point near k = (0, 0, 0.33). Here k is in the reciprocal axes of the conventional cell."]}, "run_times": {"relaxation_and_ground_state": ["r²SCAN+rVV10 single point, 25 runs (spin-polarised): from 23 s (28 atoms, 12 k-points, light settings) to 3.5 min (28 atoms, 60 k-points) on 16 vCPUs, summing to 24 min.", "r²SCAN+rVV10 relaxation (28 atoms, 12 k-points, spin-polarised, 10 steps): 6.9 min on 16 vCPUs (Intel Xeon).", "r²SCAN+rVV10 single point with band energies, 4 runs (28 atoms, spin-polarised): from 1.8 min (12 k-points, bands at 14 k-points) to 3.9 min (60 k-points, bands at 36 k-points) on 16 vCPUs (Intel Xeon), summing to 11 min.", "r²SCAN+rVV10+SOC single point with band energies, 2 runs (28 atoms, 12 k-points): 9.4 min (bands at 14 k-points) and 1.9 h (with a search for the band edges over many further k-points) on 16 vCPUs (Intel Xeon).", "Together these used 45 vCPU-hours."]}}